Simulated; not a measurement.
{"series": "On oxides, a metal atom takes 4 hfac", "what_changes": "the surface", "about": "These values are gathered from the members' own records, and the series may have further members that aren't given here. A pair of members is compared in the methods that have both. The methods disagree on it if two put it in opposite orders, each by more than any stated margin, and it's otherwise too close to tell if one is within that margin. Signs are counted likewise. A percentage is null where the mean size is within the margin. Agreement between methods doesn't show that they're right.", "quantities": [{"quantity": "the energy to take up the last ligand from its acid, in eV", "methods_and_checks": ["A model of a step in thermal atomic layer etching. Materials and reagents are varied systematically, so this pair needn't be a known or workable etch. Each value is the energy of its equation's right side less the left, so a large positive one is a very unfavourable step. What isn't in square brackets is a gas. Each gas is the one written molecule, though some would condense or form dimers, as those of Al and Ga do strongly. Plane-wave PAW DFT, with no zero-point terms. Learned potentials proposed the structures, r²SCAN+rVV10 converged them, and any other method is a single point on those. RPBE has no dispersion term, so can put a state that dispersion binds, as it does a large adsorbed molecule, far too high. This sort missed our check against whether acetylacetone etches oxide powders continuously, a little or not at all, which tests only an order. Over 9 cases, the energy of an atom's whole removal from one flat face in r²SCAN+rVV10 put 7 of 20 like pairs (35%) in the measured order, where the mark was 75% and chance gives 50%. So these energies alone don't tell which oxides an acid etches. No other acid was tested. Split afterwards, 4 of 6 pairs of one valence were right, but only 3 of the other 14. The likely reason is that these energies lack the entropy of the gas that is used up, and so favour a metal that takes more ligands. With two or more ligands on the atom, one search alone can miss a far lower form. "], "members": [{"member": "amorphous SiO₂ with 1.4 free OH per nm²", "note": "[Si with 3 hfac, 3 H] + Hhfac → [Si with 4 hfac, 4 H]. On the surface SiC₁₅H₃O₇F₁₈ is held as an anion, with a Bader charge of -0.7. With 3 hfac, 1 proton lies under the surface, and no way there was calculated. So that state's energy isn't that of binding on top. With 3 hfac, the Si atom has moved 3.6 Å from its site, and is already partly removed. With 4 hfac, 1 proton lies under the surface, and no way there was calculated. So that state's energy isn't that of binding on top. With 4 hfac, 1 of the surface's own O has changed site. That state's energy includes this, on which the methods can differ much. With 4 hfac, the Si atom has moved 3.9 Å from its site, and is already partly removed. hfac is hexafluoroacetylacetonate. By a learned potential, the surface with 3 hfac on its Si atom and 3 H on its O atoms is metastable by about 0.5 eV. The reacting Si is in a strained three-membered ring, so it's probably more reactive than most of a silica surface. The whole face can rebuild to a lower form. Its own record lists a doubt.", "r²SCAN+rVV10": -0.51, "HSE06-D3(BJ)": -0.3, "rev-vdW-DF2": -0.35, "RPBE": 0.48, "ωB97M-V": -0.57}, {"member": "bare amorphous HfO₂", "note": "[Hf with 3 hfac, 3 H] + Hhfac → [Hf with 4 hfac, 4 H]. With 3 hfac, the Hf atom has moved 3.0 Å from its site, and is already partly removed. With 4 hfac, the Hf atom has moved 5.3 Å from its site, and is already partly removed. hfac is hexafluoroacetylacetonate. By a learned potential, the surface with 4 hfac on its Hf atom and 4 H on its O atoms is metastable by about 0.9 eV. Its own record lists a doubt.", "r²SCAN+rVV10": -0.98, "HSE06-D3(BJ)": -0.69, "rev-vdW-DF2": -0.66, "RPBE": 0.65, "ωB97M-V": -1.08}, {"member": "bare anatase TiO₂(101)", "note": "[Ti with 3 hfac, 3 H] + Hhfac → [Ti with 4 hfac, 4 H]. With 3 hfac, the Ti atom has moved 3.0 Å from its site, and is already partly removed. With 4 hfac, the Ti atom has moved 3.1 Å from its site, and is already partly removed. hfac is hexafluoroacetylacetonate. By a learned potential, the surface with 3 hfac on its Ti atom and 3 H on its O atoms is metastable by about 1.5 eV. Its own record lists a doubt.", "r²SCAN+rVV10": -1.54, "HSE06-D3(BJ)": -1.0, "rev-vdW-DF2": -0.91, "RPBE": 1.65}, {"member": "bare monoclinic HfO₂(-111)", "note": "[Hf with 3 hfac, 3 H] + Hhfac → [Hf with 4 hfac, 4 H]. With 3 hfac, 1 proton lies under the surface, and no way there was calculated. So that state's energy isn't that of binding on top. With 3 hfac, a ligand is mainly bonded to a neighbouring Hf atom. With 4 hfac, 1 proton lies under the surface, and no way there was calculated. So that state's energy isn't that of binding on top. With 4 hfac, the Hf atom has moved 4.2 Å from its site, and is already partly removed. hfac is hexafluoroacetylacetonate. By a learned potential, the surface with 3 hfac on its Hf atom and 3 H on its O atoms is metastable by about 1.7 eV. Its own record lists a doubt.", "r²SCAN+rVV10": -1.63, "HSE06-D3(BJ)": -1.18, "RPBE": 0.67, "ωB97M-V": -1.63}, {"member": "bare monoclinic ZrO₂(-111)", "note": "One of its states wasn't found as a sound minimum, though it may have one."}, {"member": "bare rutile GeO₂(110)", "note": "[Ge with 3 hfac, 3 H] + Hhfac → [Ge with 4 hfac, 4 H]. With 3 hfac, the Ge atom has moved 4.5 Å from its site, and is already partly removed. With 4 hfac, the Ge atom has moved 4.3 Å from its site, and is already partly removed. hfac is hexafluoroacetylacetonate. By a learned potential, the surface with 3 hfac on its Ge atom and 3 H on its O atoms is metastable by about 1.2 eV. Its own record lists a doubt.", "r²SCAN+rVV10": -0.59, "ωB97M-V": -0.79}, {"member": "bare rutile SnO₂(110)", "note": "One of its states wasn't found as a sound minimum, though it may have one."}, {"member": "bare rutile TiO₂(110)", "note": "[Ti with 3 hfac, 3 H] + Hhfac → [Ti with 4 hfac, 4 H]. With 3 hfac, the Ti atom has moved 2.3 Å from its site, and is already partly removed. With 4 hfac, the Ti atom has moved 5.9 Å from its site, and is already partly removed. hfac is hexafluoroacetylacetonate. By a learned potential, the surface with 3 hfac on its Ti atom and 3 H on its O atoms is metastable by about 1.4 eV. Its own record lists a doubt.", "r²SCAN+rVV10": -0.57, "HSE06-D3(BJ)": -0.22, "rev-vdW-DF2": -0.23, "ωB97M-V": -0.75}]}, {"quantity": "the energy for the atom to leave with its ligands, in eV", "methods_and_checks": ["A model of a step in thermal atomic layer etching. Materials and reagents are varied systematically, so this pair needn't be a known or workable etch. Each value is the energy of its equation's right side less the left, so a large positive one is a very unfavourable step. What isn't in square brackets is a gas. Each gas is the one written molecule, though some would condense or form dimers, as those of Al and Ga do strongly. Plane-wave PAW DFT, with no zero-point terms. Learned potentials proposed the structures, r²SCAN+rVV10 converged them, and any other method is a single point on those. RPBE has no dispersion term, so can put a state that dispersion binds, as it does a large adsorbed molecule, far too high. This sort missed our check against whether acetylacetone etches oxide powders continuously, a little or not at all, which tests only an order. Over 9 cases, the energy of an atom's whole removal from one flat face in r²SCAN+rVV10 put 7 of 20 like pairs (35%) in the measured order, where the mark was 75% and chance gives 50%. So these energies alone don't tell which oxides an acid etches. No other acid was tested. Split afterwards, 4 of 6 pairs of one valence were right, but only 3 of the other 14. The likely reason is that these energies lack the entropy of the gas that is used up, and so favour a metal that takes more ligands. With two or more ligands on the atom, one search alone can miss a far lower form. "], "members": [{"member": "amorphous SiO₂ with 1.4 free OH per nm²", "note": "[Si with 4 hfac, 4 H] → [vacancy, 4 H] + Si(hfac)₄. With 4 hfac, 1 proton lies under the surface, and no way there was calculated. So that state's energy isn't that of binding on top. With 4 hfac, 1 of the surface's own O has changed site. That state's energy includes this, on which the methods can differ much. With 4 hfac, the Si atom has moved 3.9 Å from its site, and is already partly removed. Around the vacancy, 1 proton lies under the surface, and no way there was calculated. So that state's energy isn't that of binding on top. Around the vacancy, 1 of the surface's own O has changed site. That state's energy includes this, on which the methods can differ much. By a learned potential, the surface without its Si atom and with 4 H in its place is metastable by about 1.1 eV. The reacting Si is in a strained three-membered ring, so it's probably more reactive than most of a silica surface. The whole face can rebuild to a lower form. Its own record lists a doubt.", "r²SCAN+rVV10": 1.97, "HSE06-D3(BJ)": 1.63, "rev-vdW-DF2": 1.6, "RPBE": -0.79, "ωB97M-V": 1.93}, {"member": "bare amorphous HfO₂", "note": "[Hf with 4 hfac, 4 H] → [vacancy, 4 H] + Hf(hfac)₄. With 4 hfac, the Hf atom has moved 5.3 Å from its site, and is already partly removed. By a learned potential, the surface with 4 hfac on its Hf atom and 4 H on its O atoms is metastable by about 0.9 eV. Its own record lists a doubt.", "r²SCAN+rVV10": 2.79, "HSE06-D3(BJ)": 2.37, "rev-vdW-DF2": 1.84, "RPBE": -2.2, "ωB97M-V": 2.99}, {"member": "bare anatase TiO₂(101)", "note": "[Ti with 4 hfac, 4 H] → [vacancy, 4 H] + Ti(hfac)₄. With 4 hfac, the Ti atom has moved 3.1 Å from its site, and is already partly removed. Around the vacancy, 1 proton lies under the surface, and no way there was calculated. So that state's energy isn't that of binding on top. Its own record lists a doubt.", "r²SCAN+rVV10": 3.22, "HSE06-D3(BJ)": 2.96, "rev-vdW-DF2": 2.14, "RPBE": -2.11, "ωB97M-V": 3.37}, {"member": "bare monoclinic HfO₂(-111)", "note": "[Hf with 4 hfac, 4 H] → [vacancy, 4 H] + Hf(hfac)₄. With 4 hfac, 1 proton lies under the surface, and no way there was calculated. So that state's energy isn't that of binding on top. With 4 hfac, the Hf atom has moved 4.2 Å from its site, and is already partly removed. Its own record lists a doubt.", "r²SCAN+rVV10": 4.43, "HSE06-D3(BJ)": 3.86, "rev-vdW-DF2": 3.1, "RPBE": -2.13, "ωB97M-V": 4.55}, {"member": "bare monoclinic ZrO₂(-111)", "note": "One of its states wasn't found as a sound minimum, though it may have one."}, {"member": "bare rutile GeO₂(110)", "note": "[Ge with 4 hfac, 4 H] → [vacancy, 4 H] + Ge(hfac)₄. With 4 hfac, the Ge atom has moved 4.3 Å from its site, and is already partly removed. By a learned potential, the surface with 4 hfac on its Ge atom and 4 H on its O atoms is metastable by about 0.2 eV. Its own record lists a doubt.", "r²SCAN+rVV10": 2.66, "HSE06-D3(BJ)": 1.87, "ωB97M-V": 2.95}, {"member": "bare rutile SnO₂(110)", "note": "One of its states wasn't found as a sound minimum, though it may have one."}, {"member": "bare rutile TiO₂(110)", "note": "[Ti with 4 hfac, 4 H] → [vacancy, 4 H] + Ti(hfac)₄. With 4 hfac, the Ti atom has moved 5.9 Å from its site, and is already partly removed. Its own record lists a doubt.", "r²SCAN+rVV10": 2.57, "HSE06-D3(BJ)": 2.16, "rev-vdW-DF2": 1.52, "RPBE": -3.39, "ωB97M-V": 2.86}]}, {"quantity": "the energy of the whole removal from this site, in eV", "methods_and_checks": ["A model of a step in thermal atomic layer etching. Materials and reagents are varied systematically, so this pair needn't be a known or workable etch. Each value is the energy of its equation's right side less the left, so a large positive one is a very unfavourable step. What isn't in square brackets is a gas. Each gas is the one written molecule, though some would condense or form dimers, as those of Al and Ga do strongly. Plane-wave PAW DFT, with no zero-point terms. Learned potentials proposed the structures, r²SCAN+rVV10 converged them, and any other method is a single point on those. RPBE has no dispersion term, so can put a state that dispersion binds, as it does a large adsorbed molecule, far too high. This sort missed our check against whether acetylacetone etches oxide powders continuously, a little or not at all, which tests only an order. Over 9 cases, the energy of an atom's whole removal from one flat face in r²SCAN+rVV10 put 7 of 20 like pairs (35%) in the measured order, where the mark was 75% and chance gives 50%. So these energies alone don't tell which oxides an acid etches. No other acid was tested. Split afterwards, 4 of 6 pairs of one valence were right, but only 3 of the other 14. The likely reason is that these energies lack the entropy of the gas that is used up, and so favour a metal that takes more ligands. With two or more ligands on the atom, one search alone can miss a far lower form. "], "members": [{"member": "amorphous SiO₂ with 1.4 free OH per nm²", "note": "[surface] + 4 Hhfac → [vacancy, 4 H] + Si(hfac)₄. Around the vacancy, 1 proton lies under the surface, and no way there was calculated. So that state's energy isn't that of binding on top. Around the vacancy, 1 of the surface's own O has changed site. That state's energy includes this, on which the methods can differ much. By a learned potential, the surface without its Si atom and with 4 H in its place is metastable by about 1.1 eV. The reacting Si is in a strained three-membered ring, so it's probably more reactive than most of a silica surface. The whole face can rebuild to a lower form. Its own record lists a doubt.", "r²SCAN+rVV10": -2.03, "HSE06-D3(BJ)": -1.56, "rev-vdW-DF2": -1.45, "RPBE": 0.56, "ωB97M-V": -2.03}, {"member": "bare amorphous HfO₂", "note": "[surface] + 4 Hhfac → [vacancy, 4 H] + Hf(hfac)₄. Its own record lists a doubt.", "r²SCAN+rVV10": -4.68, "HSE06-D3(BJ)": -4.13, "rev-vdW-DF2": -4.04, "RPBE": -2.53, "ωB97M-V": -4.69}, {"member": "bare anatase TiO₂(101)", "note": "[surface] + 4 Hhfac → [vacancy, 4 H] + Ti(hfac)₄. Around the vacancy, 1 proton lies under the surface, and no way there was calculated. So that state's energy isn't that of binding on top. Its own record lists a doubt.", "r²SCAN+rVV10": -1.6, "HSE06-D3(BJ)": -0.72, "RPBE": 0.52, "ωB97M-V": -1.4}, {"member": "bare monoclinic HfO₂(-111)", "note": "[surface] + 4 Hhfac → [vacancy, 4 H] + Hf(hfac)₄. Its own record lists a doubt.", "r²SCAN+rVV10": -3.21, "HSE06-D3(BJ)": -2.63, "rev-vdW-DF2": -2.74, "RPBE": -1.43, "ωB97M-V": -3.19}, {"member": "bare monoclinic ZrO₂(-111)", "note": "[surface] + 4 Hhfac → [vacancy, 4 H] + Zr(hfac)₄.", "r²SCAN+rVV10": -3.08, "HSE06-D3(BJ)": -2.45, "rev-vdW-DF2": -2.63, "RPBE": -1.37, "ωB97M-V": -3.07}, {"member": "bare rutile GeO₂(110)", "note": "[surface] + 4 Hhfac → [vacancy, 4 H] + Ge(hfac)₄. Its own record lists a doubt.", "r²SCAN+rVV10": -1.29, "HSE06-D3(BJ)": -0.6, "rev-vdW-DF2": -0.66, "RPBE": 1.1, "ωB97M-V": -1.33}, {"member": "bare rutile SnO₂(110)", "note": "[surface] + 4 Hhfac → [vacancy, 4 H] + Sn(hfac)₄. Its own record lists a doubt.", "r²SCAN+rVV10": -2.07, "HSE06-D3(BJ)": -1.33, "rev-vdW-DF2": -1.47, "RPBE": -0.03, "ωB97M-V": -2.0}, {"member": "bare rutile TiO₂(110)", "note": "[surface] + 4 Hhfac → [vacancy, 4 H] + Ti(hfac)₄. Its own record lists a doubt.", "r²SCAN+rVV10": -1.92, "HSE06-D3(BJ)": -1.09, "rev-vdW-DF2": -1.43, "RPBE": 0.32, "ωB97M-V": -1.77}]}, {"quantity": "the energy of the whole removal from the bulk crystal, in eV", "methods_and_checks": ["A model of a step in thermal atomic layer etching. Materials and reagents are varied systematically, so this pair needn't be a known or workable etch. Each value is the energy of its equation's right side less the left, so a large positive one is a very unfavourable step. What isn't in square brackets is a gas. Each gas is the one written molecule, though some would condense or form dimers, as those of Al and Ga do strongly. Plane-wave PAW DFT, with no zero-point terms. Learned potentials proposed the structures, r²SCAN+rVV10 converged them, and any other method is a single point on those. RPBE has no dispersion term, so can put a state that dispersion binds, as it does a large adsorbed molecule, far too high. This sort missed our check against whether acetylacetone etches oxide powders continuously, a little or not at all, which tests only an order. Over 9 cases, the energy of an atom's whole removal from one flat face in r²SCAN+rVV10 put 7 of 20 like pairs (35%) in the measured order, where the mark was 75% and chance gives 50%. So these energies alone don't tell which oxides an acid etches. No other acid was tested. Split afterwards, 4 of 6 pairs of one valence were right, but only 3 of the other 14. The likely reason is that these energies lack the entropy of the gas that is used up, and so favour a metal that takes more ligands. With two or more ligands on the atom, one search alone can miss a far lower form. "], "members": [{"member": "bare anatase TiO₂(101)", "note": "[Ti's share of the crystal] + 4 Hhfac → Ti(hfac)₄ + 2 H₂O. It doesn't depend on the face. Its own record lists a doubt.", "r²SCAN+rVV10": -0.04, "HSE06-D3(BJ)": 0.63, "rev-vdW-DF2": 0.11, "RPBE": 0.89, "ωB97M-V": 0.11}, {"member": "bare monoclinic HfO₂(-111)", "note": "[Hf's share of the crystal] + 4 Hhfac → Hf(hfac)₄ + 2 H₂O. It doesn't depend on the face. Its own record lists a doubt.", "r²SCAN+rVV10": -0.71, "HSE06-D3(BJ)": -0.27, "rev-vdW-DF2": -0.57, "RPBE": -0.11, "ωB97M-V": -0.74}, {"member": "bare monoclinic ZrO₂(-111)", "note": "[Zr's share of the crystal] + 4 Hhfac → Zr(hfac)₄ + 2 H₂O. It doesn't depend on the face.", "r²SCAN+rVV10": -0.75, "rev-vdW-DF2": -0.59, "RPBE": -0.15, "ωB97M-V": -0.75}, {"member": "bare rutile GeO₂(110)", "note": "[Ge's share of the crystal] + 4 Hhfac → Ge(hfac)₄ + 2 H₂O. It doesn't depend on the face. Its own record lists a doubt.", "r²SCAN+rVV10": 1.16, "HSE06-D3(BJ)": 1.57, "rev-vdW-DF2": 1.31, "RPBE": 1.93, "ωB97M-V": 1.08}, {"member": "bare rutile SnO₂(110)", "note": "[Sn's share of the crystal] + 4 Hhfac → Sn(hfac)₄ + 2 H₂O. It doesn't depend on the face. Its own record lists a doubt.", "r²SCAN+rVV10": 0.43, "HSE06-D3(BJ)": 0.94, "rev-vdW-DF2": 0.56, "RPBE": 1.14, "ωB97M-V": 0.52}, {"member": "bare rutile TiO₂(110)", "note": "[Ti's share of the crystal] + 4 Hhfac → Ti(hfac)₄ + 2 H₂O. It doesn't depend on the face. Its own record lists a doubt.", "r²SCAN+rVV10": -0.04, "HSE06-D3(BJ)": 0.62, "rev-vdW-DF2": 0.08, "RPBE": 0.75, "ωB97M-V": 0.13}]}]}